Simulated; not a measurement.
{"formula": "NaCoScCl6", "space_group": "P-31c", "property": "refractive index and optical absorption", "method": {"name": "r²SCAN+U by independent particles, moved to HSE06's gap, without excitons, local fields, phonons or spin–orbit coupling", "program": "dft", "known_error": "We have no test on magnets, and in our tests on 54 other crystals with direct gaps over 1.2 eV, it missed the refractive index measured below the gap by 3% on average."}, "notes": ["In a magnet one shift for all transitions is crude, and those within an ion's own shell, which colour many such crystals, are missing.", "The onsets share the error of HSE06's gap. In our tests on 44 magnetic insulators of 3d metals, HSE06 missed the measured gap, mostly an edge of absorption, by 0.7 eV on average, and was usually too wide.", "Coordinates of k are in the reciprocal axes of the conventional cell.", "The remaining notes are on the crystal's structure and ground state.", "In our tests on five chlorides and bromides, the gap in r²SCAN with a U was up to 1.5 eV too narrow.", "r²SCAN+U can choose the wrong magnetic order, or give one to a crystal that really has none."], "caution": "Some of these results are doubtful; see the notes after them.", "structure": {"cell": {"a": 6.366, "c": 12.25}, "sites": [["Na", "2b", 0, 0, 0], ["Co", "2c", "1/3", "2/3", 0.25], ["Sc", "2d", "2/3", "1/3", 0.25], ["Cl", "12i", 0.0038, 0.3593, 0.1364]], "relaxed_in": "r²SCAN+U (U = 2.3 eV on Co)", "starting_structure": "a calculated one from the Alexandria database"}, "values": {"refractive_index_at_long_wavelengths": 1.78, "electronic_permittivity": 3.17, "refractive_index_at_589_nm": 1.82, "refractive_index_at_589_nm_by_polarisation": {"across c": 1.83, "along c": 1.79}, "birefringence_at_long_wavelengths": 0.034, "birefringence_at_589_nm": 0.038, "abbe_number": 31, "onset_of_direct_absorption_at_1_per_μm_eV": 4.46, "onset_above_band_gap_eV": 0.03, "onset_of_direct_absorption_at_10_per_μm_eV": 5.21, "direct_absorption_at_589_nm_per_μm": 0, "efficiency_of_an_ideal_solar_cell_0.5_μm_thick_by_direct_absorption_percent": 0.0}, "ground_state": {"method": "r²SCAN+U", "program": "dft", "energy_above_hull_meV_per_atom": 3, "magnetic_order": "ferromagnetic", "kind_of_order_is_decided_in_this_method": false}, "notes_on_the_results": {"notes": ["Every transition is moved up by 1.02 eV, which makes the least direct gap 4.44 eV, as in HSE06. That is also its band gap, to within 0.02 eV.", "The transition across r²SCAN+U's least direct gap, at a point near k = (0.35, 0.29, 0), is weak: its Kane energy 2|p|²/m is 0.03 eV, as a mean over polarisations (0.04 across c and 0.02 along c). Several states lie at each end, and the Kane energy is summed over those at one end. The first transition at that point whose mean Kane energy is 1 eV or more lies 1.26 eV higher.", "Some polarisation reaches 1 per μm at 4.45 eV, but from 4.50 to 4.69 eV none does, and only at 4.79 eV do they all. By axis, it is first reached at 4.45 eV across c and 4.79 eV along c. In between, the strongest absorption falls back to 0.57 per μm, at 4.61 eV.", "Up to 11 eV, the mean ε₂, smoothed by 0.1 eV, has peaks of 2.9 at 5.8 eV, 3.6 at 8.0 eV and 3.3 at 10.8 eV.", "A weaker band lies below the main absorption, and the onset at 1 per μm may be either's.", "The remaining notes are on the crystal's structure and ground state.", "The magnetic order is undecided, since the lowest states are too close to rank with confidence."]}, "run_times": {"this_property": ["HSE06 single point with band energies (18 atoms, 18 k-points, bands at 3 k-points, spin-polarised): 80 s on 16 vCPUs (Intel Xeon).", "r²SCAN+U single point with independent-particle optics (18 atoms, 108 k-points, 182 bands, k·p interpolation between the k-points, spin-polarised): 86 s on 16 vCPUs (Intel Xeon).", "r²SCAN+U single point with independent-particle optics (18 atoms, 108 k-points, 1 k-point for the optics, 56 empty bands, spin-polarised): 42 s on 16 vCPUs (Intel Xeon).", "Together these used 55 vCPU-minutes."]}}